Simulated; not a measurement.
{"formula": "CrPd2Pt", "space_group": "P4/mmm", "property": "optical response and colour of a metal", "method": {"name": "r²SCAN", "program": "dft", "known_error": "In our tests on 21 metals, its reflectance near 633 nm missed the measured one by 4 percentage points in the median, but by 19 to 28 in copper, TiN and AuAl₂, and in an earlier test by 38 in VN."}, "notes": ["The spectrum is that of independent particles, without local fields or spin–orbit coupling. The free electrons' damping isn't calculated, but taken as 0.1 eV. The transitions between bands are smeared by 0.1 eV, and their lifetimes, which would smooth peaks and dips, are left out.", "A reflectance is a flat surface's at normal incidence, and the colour is that of its mirror reflection in daylight. They and ε are means over polarisations. The film is free-standing and has that mean ε, and the sunlight is AM1.5G. The sphere is far smaller than the wavelength, and a value for a range is a mean over photon energy.", "These are the figures of the magnetic order that is given, and can change much with that order. The plasma energy and colour can be far off if the moments are false.", "The lowest plasmon is taken as the first energy at which ε₁ rises through zero with an ε₂ under 2, or under 5 if that zero is sharp. The strongest peak of energy loss can lie far higher. Over 8 eV ε₁ often grazes zero, so the plasmon can be many eV wide, and another zero could have counted. Its energy hasn't been tested against measurement.", "The remaining notes are on the crystal's structure and ground state.", "r²SCAN puts the magnetic metals Cr, Fe and Co too low in energy beside many of their compounds, so one that has been made can seem unstable, most of all where that element is among its competing phases.", "r²SCAN can give a metal moments that are too large, or that the real one lacks, and can choose the wrong order."], "values": {"unscreened_plasma_energy_of_free_electrons_eV": 5.23, "least_unscreened_plasma_energy_over_polarisations_eV": 5.11, "polarisation_of_plasmon_and_onset": "none, as they are those of the mean ε", "lowest_plasmon_eV": 8.31, "interband_onset_eV": null, "reflectance_percent": {"450 nm": 58, "550 nm": 57, "633 nm": 67, "650 nm": 69}, "permittivity_at_633_nm": {"ε1": -11, "ε2": 14}, "interband_ε2": {"0.5 eV": 136, "0.75 eV": 67, "1 eV": 39, "1.25 eV": 30, "1.5 eV": 21, "2 eV": 13, "3 eV": 12, "5 eV": 6.8}, "plasmonic_quality_−ε1/ε2_at_633_nm": 0.79, "colour_CIELAB": {"L*": 81, "a*": 4, "b*": 1, "C*": 5}, "sunlight_absorbed_by_an_opaque_piece_percent": 28, "daylight_through_a_10_nm_film_percent": 27, "width_of_hyperbolic_range_eV": 0.0, "absorption_of_a_small_sphere_in_water_um2_per_um3": {"400 to 700 nm": 18, "700 to 1350 nm": 3.1}, "mean_interband_ε2_from_800_to_2500_nm": 50}, "structure": {"cell": {"a": 3.898, "c": 3.894}, "sites": [["Cr", "1a", 0, 0, 0], ["Pd", "2e", 0, 0.5, 0.5], ["Pt", "1c", 0.5, 0.5, 0]], "relaxed_in": "r²SCAN", "starting_structure": "a calculated one from the Alexandria database"}, "ground_state": {"method": "r²SCAN", "program": "dft", "energy_above_hull_meV_per_atom": 12, "magnetic_order": "antiferromagnetic"}, "notes_on_the_results": {"notes": ["The free electrons' plasma energy is 5.23 eV (5.1 across c and 5.4 along c). With the transitions between bands, the lowest plasmon lies at 8.31 eV, where the mean ε₁ rises through zero and ε₂, with the free electrons' part, is 2.0.", "The mean ε₂ of the transitions between bands is already over 1 at 0.3 eV, the lowest energy that is looked at, so no onset is given. A clear window, in which it stays under 1 just above the plasmon, is looked for only where the plasmon lies under 5 eV.", "At 633 nm, depending on the polarisation, it reflects 66% across c and 69% along c, a contrast of 4 points by the unrounded values.", "The absorption of a small sphere of it in water has no strong, clear peak between 0.5 and 5 eV, but rises to 79 μm² per μm³ by 5 eV. The sphere's plasmon needs ε₁ near −3.5 and a small ε₂."]}, "run_times": {"this_property": ["r²SCAN single point with independent-particle optics (8 atoms, 9×9×9 k-mesh, 147 bands, k·p interpolation between the k-points, spin-polarised): 4.4 min on 4 vCPUs (AMD EPYC)."]}}